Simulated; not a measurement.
{"formula": "Ti2NbAl3", "space_group": "Cmmm", "property": "plasma frequency and Fermi velocity", "method": {"name": "r²SCAN", "program": "The DFT code and BoltzTraP2 26.3.1", "known_error": "In our tests on 28 metals, its plasma frequencies missed the measured ones by 13% in the median and were mostly too high, most of all in the magnets Fe and FeSn, at 1.7 and 2.6 times the measured."}, "notes": ["BoltzTraP2 interpolated the bands from 342 irreducible k-points. The sums over the Fermi surface are at 300 K, without spin–orbit coupling. The plasma frequency is Drude's, unscreened. All electrons are taken to have one mean free path λ, which isn't calculated. Correlations that make electrons heavier are left out."], "values": {"plasma_frequency_eV": 4.81, "rms_fermi_velocity_1e5_m_per_s": 4.93, "resistivity_times_mean_free_path_1e-16_ohm_m2": 10.9, "lowest_plasma_frequency_eV": 4.52, "highest_plasma_frequency_eV": 5.19, "resistivity_times_mean_free_path_along_best_axis_1e-16_ohm_m2": 9.89, "resistivity_times_mean_free_path_along_worst_axis_1e-16_ohm_m2": 12.3}, "structure": {"cell": {"a": 3.979, "b": 11.958, "c": 4.087}, "sites": [["Ti", "4i", 0, 0.3332, 0], ["Nb", "2a", 0, 0, 0], ["Al", "2c", 0.5, 0, 0.5], ["Al", "4j", 0, 0.1683, 0.5]], "relaxed_in": "r²SCAN", "starting_structure": "a calculated one from the Open Quantum Materials Database"}, "ground_state": {"method": "r²SCAN", "program": "dft", "energy_above_hull_meV_per_atom": 2, "magnetic_order": "none"}, "notes_on_the_results": {"notes": ["The plasma frequency is 5.19 eV along c, 4.70 along a and 4.52 along b, with a root mean square of 4.81. On their own k-mesh, these sums have 0.59 states per eV and atom at the Fermi level.", "The resistivity times λ is 9.89 × 10⁻¹⁶ Ω m² along c, 10.8 along a and 12.3 along b, with a harmonic mean of 10.9."]}, "run_times": {"this_property": ["r²SCAN single point with band energies, 2 runs (6 atoms, 480 k-points): 13 s (bands at 136 k-points) and 15 s (bands at 320 k-points) on 4 vCPUs (AMD EPYC).", "r²SCAN single point with band energies (6 atoms, 480 k-points, bands at 342 k-points): 7 s on 16 vCPUs (AMD EPYC).", "BoltzTraP2, band interpolation and Boltzmann transport, 2 runs (6 atoms, 6 bands): 7 s (136 irreducible k-points) and 7 s (342 irreducible k-points) on 4 vCPUs (AMD EPYC).", "Together these used 4.7 vCPU-minutes."]}}